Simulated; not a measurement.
{"formula": "CuHg2AlSe4", "space_group": "I-4", "property": "effective masses", "method": {"name": "r²SCAN+rVV10 without spin–orbit coupling or phonons, as the bare bands' conductivity masses, averaged over each edge's carriers at 300 K", "program": "The DFT code and BoltzTraP2 26.3.1"}, "notes": ["A carrier's mass is the harmonic mean over directions.", "The distance to the next band is the least at one k-point, among the states within 0.1 eV of the edge.", "A density-of-states mass gives the effective density of states at 300 K, and can lie under the conductivity mass where a band isn't parabolic.", "Spin–orbit coupling on its heavy atoms can change the masses markedly.", "Spin–orbit coupling splits a degenerate valence top, and can make the holes' density-of-states mass lighter.", "The remaining notes are on the crystal's structure and ground state.", "The ground state's two gaps alone don't show whether spin–orbit coupling has inverted the bands.", "r²SCAN+rVV10 puts Cu's and Ag's filled d levels too high, so such a compound's gap is typically 0.6 to 1.1 eV too narrow, and can close."], "caution": "Some of these results are doubtful; see the notes after them.", "values": {"electron_mass_mₑ": 0.044, "electron_masses_by_direction_mₑ": {"in the ab plane": 0.041, "along c": 0.052}, "electron_density_of_states_mass_mₑ": 0.036, "effective_density_of_conduction_states_at_300_K_per_cm3": 1.7e+17, "conduction_bottom_at": "Γ", "distance_to_the_next_conduction_band_eV": 1.81, "hole_mass_mₑ": 0.87, "hole_masses_by_direction_mₑ": {"in the ab plane": 0.88, "along c": 0.84}, "hole_density_of_states_mass_mₑ": 1.8, "effective_density_of_valence_states_at_300_K_per_cm3": 6.3e+19, "valence_top_at": "Γ", "distance_to_the_next_valence_band_eV": 0.0}, "structure": {"cell": {"a": 5.885, "c": 11.475}, "sites": [["Cu", "2a", 0, 0, 0], ["Hg", "2b", 0, 0, 0.5], ["Hg", "2c", 0, 0.5, 0.25], ["Al", "2d", 0, 0.5, 0.75], ["Se", "8g", 0.21, 0.2506, 0.8758]], "relaxed_in": "r²SCAN+rVV10", "starting_structure": "a calculated one from the Alexandria database"}, "ground_state": {"method": "r²SCAN+rVV10", "program": "dft", "energy_above_hull_meV_per_atom": 7, "magnetic_order": "none"}, "notes_on_the_results": {"notes": ["Two bands meet at the valence top.", "The gap of these bands, 0.15 eV, is well under HSE06's with spin–orbit coupling, 0.79, so a light band's mass is probably too light."], "on_the_method": {"known_error": "These bands' gap is far from HSE06's, which our tests don't cover, and a light band's mass can then be off by a factor of two or more."}}, "run_times": {"this_property": ["r²SCAN+rVV10 single point with band energies (8 atoms, 128 k-points, bands at 39 k-points): 27 s on 4 vCPUs (AMD EPYC).", "r²SCAN+rVV10 single point with band energies, 5 runs (8 atoms, 128 k-points): from 32 s (bands at 231 k-points) to 55 s (bands at 260 k-points) on 16 vCPUs, summing to 3.8 min.", "BoltzTraP2, band interpolation and Boltzmann transport (8 atoms, 4 bands, 760 irreducible k-points): 17 s on 4 vCPUs (AMD EPYC).", "Together these used 63 vCPU-minutes."]}}